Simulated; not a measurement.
{"formula": "SnAs", "space_group": "Fm-3m", "property": "vacancy", "of": {"defect": "As vacancy", "charge": 0}, "method": {"name": "r²SCAN supercell, relaxed in a fixed cell", "program": "dft", "known_error": "In 25 pure metals the vacancy's energy was 0.3 eV from the measured one on average and up to 1.1 eV off; no alloy or metallic compound was checked, and of magnetic compounds only two oxides, whose O vacancies were 0.3 and 0.9 eV too high."}, "notes": ["It is in a supercell of 54 atoms that repeats every 12.2 Å.", "Its cell was run without spin, so no moment was looked for.", "In the compound the chemical potential of As is at most its element's, and wherever it is lower, the vacancy costs less by as much.", "The values leave out spin–orbit coupling.", "The remaining notes are on the crystal's structure and ground state.", "A real form can lie above another if it is made at high pressure or temperature. DFT can also misrank two forms, as r²SCAN puts rutile above anatase, and hcp Co above bcc."], "caution": "Some of these results are doubtful; see the notes after them.", "values": {"formation_energy_with_its_atom_put_in_its_element_eV": 0.98, "the_same_with_no_atom_moved_eV": 1.11, "element_as": "black As (space group Cmce, not its usual form)", "change_of_net_moment_muB": null}, "structure": {"cell": {"a": 5.75}, "sites": [["Sn", "4a", 0, 0, 0], ["As", "4b", 0.5, 0.5, 0.5]], "relaxed_in": "r²SCAN", "starting_structure": "a calculated one from the Materials Project"}, "ground_state": {"method": "r²SCAN", "program": "dft", "energy_above_hull_meV_per_atom": 29, "magnetic_order": "none"}, "notes_on_the_results": {"notes": ["The energy with no atom moved is rough, since it adds the gain by relaxing as found on the relaxation's coarser k-points.", "Relaxing moves the nearest atoms: 6 Sn by 0.08 Å outwards.", "The final run's finer k-points lowered the vacancy's energy by 0.37 eV, which is included. A learned potential (PET-OMat) gave DFT its first guess. It also pushed the atoms around this vacancy to look for other minima, and the lowest that it reached in that way led DFT to the same energy as another starting structure.", "The remaining notes are on the crystal's structure and ground state.", "The crystal lies 29 meV per atom above another structure of this formula, one built by analogy with a form of GeAs, in space group C2/m."]}, "run_times": {"this_property": ["The learned potential PET-OMat, relaxations of a supercell with a vacancy (53 atoms, 1 defect position): 28 s on 16 vCPUs (AMD EPYC).", "r²SCAN relaxation in a fixed cell, 3 runs (16 k-points): from 17 s (53 atoms, 5 steps) to 48 s (53 atoms, 9 steps) on 16 vCPUs (AMD EPYC), summing to 87 s.", "r²SCAN single point, 3 runs: from 3 s (2 atoms, 432 k-points) to 30 s (53 atoms, 16 k-points) on 4 vCPUs (AMD EPYC), summing to 37 s.", "r²SCAN single point (53 atoms, 5×5×5 k-mesh): 28 s on 16 vCPUs (AMD EPYC).", "Together these used 41 vCPU-minutes.", "Its runs, timed or not, include those on the perfect crystal, but not any shared ones behind its element's energy."]}}